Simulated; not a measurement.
{"formula": "KPu2Br6", "space_group": "P-31m", "property": "relaxed structure and formation energy", "method": {"name": "r²SCAN+rVV10", "program": "dft", "known_error": "On compounds of Pa to Cm in our tests, with or without rVV10, it missed over 50 measured formation enthalpies by 0.07 to 0.08 eV per atom and 147 volumes by 2.2% on average."}, "notes": ["A learned potential took the relaxation's first steps, and DFT finished it. No distortion of lower symmetry was looked for, except any that an order of spins or orbitals brings, so the crystal may be unstable against one.", "The hull is built from a list of measured and predicted phases of these elements, in the same method. Most of those were relaxed by a learned potential and then loosely by DFT, which in a few left the potential's cell as it was.", "In our tests the cohesive energies of Th to Cm missed by up to 1 eV per atom.", "The density takes Pu's mass number as 244.", "The formation energy is relative to bcc K, distorted δ-Pu (not its usual form, antiferromagnetic in r²SCAN+rVV10, unlike the real metal) and solid Br₂.", "A partly filled 5f shell has several states in r²SCAN, and a calculation can end in one that is up to 0.1 eV per atom above the lowest, with another gap and another ranking of the magnetic orders. In our tests, r²SCAN put plutonium's dihalides, Pu₂Cl₅ and Pu₂Br₅ 50 to 150 meV per atom below mixtures of the metal and the trihalide. That is doubtful, since a study of the phase diagram of Pu and PuCl₃ found no lower chloride (Los Alamos report LADC-5728).", "The moments on plutonium are the spins alone, without the orbital moment, which opposes the spin and is usually as large or larger. The real moments on plutonium, and their order, may be quite different, or they may vanish. With five 5f electrons plutonium's real moment is about 1 μB at most, and with six it is zero, so a larger spin here doesn't mean a larger real moment.", "Plutonium has no stable isotope, so this crystal is radioactive.", "r²SCAN+rVV10 can choose the wrong magnetic order, or give one to a crystal that really has none."], "caution": "Some of these results are doubtful; see the notes after them.", "values": {"formation_energy_eV_per_atom": -1.93, "energy_above_hull_meV_per_atom": 24, "cohesive_energy_eV_per_atom": 3.84, "band_gap_eV": 0.27, "density_g_per_cm3": 4.97, "volume_Å3_per_atom": 37.33, "magnetic_order": "ferromagnetic", "kind_of_order_is_decided_in_this_method": false, "net_moment_μB_per_formula_unit": 11.0, "dimensions_of_bonding": 3, "is_polar": false, "nearest_neighbours_Å": {"Pu–Br": 2.94, "K–Br": 3.24}, "neighbours": {"K": "6 Br at 3.24 Å [KBr₆ octahedron, angles 86 to 94°]", "Pu": "6 Br at 2.94 Å [PuBr₆ octahedron, angles 84 to 95°]", "Br": "2 Pu at 2.94 Å (96° apart) and 1 K at 3.24 Å"}, "lowest_mixture_of_other_formulas": [{"formula": "Pu3Br7", "space_group": "P6_3mc", "share_of_atoms": 0.556, "formation_energy_eV_per_atom": -1.907, "structure_is_from": "Alexandria"}, {"formula": "K2PuBr5", "space_group": "Pnma", "share_of_atoms": 0.444, "formation_energy_eV_per_atom": -2.012, "structure_is_by_analogy": true}], "energy_above_that_mixture_meV_per_atom": 24}, "structure": {"cell": {"a": 7.559, "c": 6.791}, "sites": [["K", "1a", 0, 0, 0], ["Pu", "2d", "1/3", "2/3", 0.5], ["Br", "6k", 0.3638, 0, 0.2534]], "relaxed_in": "r²SCAN+rVV10", "before_relaxation": {"source": "a calculated one from the Alexandria database", "space_group": "P-31m", "cell": {"a": 7.57, "c": 7.224}, "sites": [["K", "1a", 0, 0, 0], ["Pu", "2d", "1/3", "2/3", 0.5], ["Br", "6k", 0.367, 0, 0.2668]]}}, "notes_on_the_results": {"notes": ["Through its 6 Br, Pu shares edges with 3 Pu. That count leaves out K.", "Another structure of this formula, one from Alexandria in space group C2/c, lies 4 meV per atom above the crystal, which counts as a tie, and has nearly the same volume.", "The magnetic order is undecided, since an order that lay near or below parallel spins in rougher runs has no final run on this structure.", "A distortion to a lower symmetry strains the crystal by up to 1.7% and shifts atoms by up to 0.05 Å, which is averaged out in the structure that is given. Before that averaging, Pu has 6 Br (4 at 2.93 and 2 at 2.95 Å).", "Whether the band gap is direct is left open, since the calculated cell, of 18 atoms, is nearly 2 copies of a smaller one, whose bands it folds together. r²SCAN puts the filled 5f levels of plutonium too high and the empty ones too low, so the real gap may be much wider than r²SCAN's, as it was by 1.5 to 2 eV in our tests of three dioxides. Spin–orbit coupling, which is left out, splits the 5f bands of plutonium, and may change the band gap markedly.", "A further run with spin–orbit coupling isn't counted, since we couldn't show that it has the same state of the electrons.", "The bands are those of the cell of 18 atoms that gives the energy. It is made of copies or near copies of a smaller one, of 9 atoms, but a fresh run in that ended 7.5 meV per atom higher, with a gap of 0.01 eV on its own k-mesh. Such a difference can come from another state of the electrons, from a slight distortion that is lost, or from the k-mesh.", "A further start on the same structure and k-points, with the DFT code's light search for a lower state, ended at the same energy. That search tries few states, and is no full test of this one's stability, so there may be a lower one, with other bands."]}, "run_times": {"relaxation_and_ground_state": ["The learned potential PET-OMat, first guess at the structure, which DFT may not use (9 atoms): 19 s on 4 vCPUs (AMD EPYC).", "r²SCAN+rVV10 single point, 5 runs (9 atoms, spin-polarised): from 48 s (80 k-points, light settings) to 2.4 min (96 k-points, light settings) on 4 vCPUs (Intel Xeon), summing to 6.4 min.", "r²SCAN+rVV10 single point, 15 runs (spin-polarised): from 34 s to 7.4 min (both of those: 18 atoms, 48 k-points, light settings) on 16 vCPUs (Intel Xeon), summing to 34 min.", "r²SCAN+rVV10 relaxation, 9 runs (spin-polarised): from 62 s (9 atoms, 7×7×7 k-mesh, 2 steps) to 14 min (18 atoms, 75 k-points, 7 steps) on 16 vCPUs (Intel Xeon), summing to 54 min.", "r²SCAN+rVV10 single point with band energies (18 atoms, 75 k-points, bands at 85 k-points, spin-polarised): 2.9 min on 16 vCPUs (Intel Xeon).", "r²SCAN+rVV10 single point with band energies (18 atoms, 75 k-points, bands at 32 k-points, spin-polarised): 14 min on 4 vCPUs (Intel Xeon).", "r²SCAN+rVV10 single point with density of states (9 atoms, 64 k-points, 512-point k-mesh for the density of states, spin-polarised): 2.2 min on 16 vCPUs (Intel Xeon).", "r²SCAN+rVV10+SOC single point with density of states (9 atoms, 64 k-points, 512-point k-mesh for the density of states): 23 min on 16 vCPUs (Intel Xeon).", "r²SCAN+rVV10+SOC single point with band energies, 2 runs (9 atoms, 64 k-points): 21 min (bands at 18 k-points) and 29 min (with a search for the band edges over many further k-points) on 16 vCPUs (Intel Xeon).", "r²SCAN+rVV10 single point with a light search for a lower state (18 atoms, 75 k-points, spin-polarised): 2.5 min on 16 vCPUs (Intel Xeon).", "Together these used 46 vCPU-hours."]}}